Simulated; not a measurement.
{"formula": "LaAgP4O12", "space_group": "P2_1/c", "property": "infrared spectrum", "method": {"name": "r²SCAN, from the harmonic vibrations at Γ and the Born charges", "program": "dft", "known_error": "In our tests of r²SCAN on 200 measured infrared and Raman lines of 41 crystals, half of the frequencies were within 1.6% and nine in ten within 7%, soft ones worst, but no intensity was compared with a measurement."}, "notes": ["By symmetry, the optical modes are 54Ag + 54Bg, seen in Raman spectra alone; and 53Au + 52Bu, seen in infrared spectra alone.", "Only a few kinds of bond are examined in naming a mode's motion, so it may also stretch others.", "The lines are at their harmonic, transverse frequencies. Stability away from Γ wasn't calculated. Intensities are areas, averaged over directions and for a mole of the formula as it's written. A relative one has the largest as 100, and is null where symmetry forbids the line. Brackets give the direction of the field that is absorbed. Only the main shares of the kinetic energy are given.", "The remaining notes are on the crystal's structure and ground state.", "r²SCAN puts Cu's and Ag's filled d levels too high, so such a compound's gap is typically 0.8 to 1.5 eV too narrow, and can close."], "caution": "Some of these results are doubtful; see the notes after them.", "structure": {"cell": {"a": 7.307, "b": 13.232, "c": 12.416, "beta": 125.55}, "sites": [["Ag", "4e", 0.0675, 0.2241, 0.068], ["La", "4e", 0.4619, 0.2155, 0.9758], ["P", "4e", 0.0074, 0.5977, 0.2554], ["P", "4e", 0.119, 0.6139, 0.7367], ["P", "4e", 0.338, 0.6273, 0.1937], ["P", "4e", 0.4278, 0.0875, 0.696], ["O", "4e", 0.0808, 0.5146, 0.7931], ["O", "4e", 0.0869, 0.1411, 0.8962], ["O", "4e", 0.0964, 0.6202, 0.1671], ["O", "4e", 0.1919, 0.6017, 0.4], ["O", "4e", 0.1934, 0.1639, 0.2937], ["O", "4e", 0.2133, 0.6906, 0.8438], ["O", "4e", 0.3037, 0.579, 0.714], ["O", "4e", 0.3183, 0.7102, 0.1058], ["O", "4e", 0.3454, 0.1582, 0.5828], ["O", "4e", 0.3521, 0.5235, 0.1329], ["O", "4e", 0.3592, 0.1063, 0.7861], ["O", "4e", 0.4811, 0.1324, 0.1618]], "relaxed_in": "r²SCAN", "starting_structure": "a measured one from the Crystallography Open Database"}, "values": {"infrared_active_lines": 105, "strongest_line_cm-1": 1007, "its_intensity_km_per_mol": 2144, "total_intensity_km_per_mol": 13984, "highest_polar_longitudinal_frequency_cm-1": 1317, "lines": [{"frequency_cm-1": 35, "symmetry": "Bg", "relative_intensity": null, "raman_active": true, "kinetic_energy": "Ag 73%"}, {"frequency_cm-1": 40, "symmetry": "Ag", "relative_intensity": null, "raman_active": true, "kinetic_energy": "Ag 83%"}, {"frequency_cm-1": 43, "symmetry": "Bu (⊥ b)", "relative_intensity": 0, "raman_active": false, "kinetic_energy": "Ag 95%"}, {"frequency_cm-1": 43, "symmetry": "Au (∥ b)", "relative_intensity": 0, "raman_active": false, "kinetic_energy": "Ag 75%"}, {"frequency_cm-1": 47, "symmetry": "Ag", "relative_intensity": null, "raman_active": true, "kinetic_energy": "Ag 46%, O 27%"}, {"frequency_cm-1": 55, "symmetry": "Ag", "relative_intensity": null, "raman_active": true, "kinetic_energy": "Ag 61%, O 18%"}, {"frequency_cm-1": 60, "symmetry": "Au (∥ b)", "relative_intensity": 0, "raman_active": false, "kinetic_energy": "Ag 79%"}, {"frequency_cm-1": 61, "symmetry": "Bg", "relative_intensity": null, "raman_active": true, "kinetic_energy": "Ag 87%"}, {"frequency_cm-1": 67, "symmetry": "Bu (⊥ b)", "relative_intensity": 1, "raman_active": false, "kinetic_energy": "Ag 58%, O 30%"}, {"frequency_cm-1": 70, "symmetry": "Bg", "relative_intensity": null, "raman_active": true, "kinetic_energy": "O 42%, Ag 40%, P 18%"}, {"frequency_cm-1": 73, "symmetry": "Ag", "relative_intensity": null, "raman_active": true, "kinetic_energy": "O 54%, P 22%"}, {"frequency_cm-1": 76, "symmetry": "Au (∥ b)", "relative_intensity": 0, "raman_active": false, "kinetic_energy": "Ag 57%, O 22%"}, {"frequency_cm-1": 77, "symmetry": "Ag", "relative_intensity": null, "raman_active": true, "kinetic_energy": "La 45%, O 26%, P 15%"}, {"frequency_cm-1": 81, "symmetry": "Bg", "relative_intensity": null, "raman_active": true, "kinetic_energy": "O 58%, P 26%, Ag 16%"}, {"frequency_cm-1": 81, "symmetry": "Ag", "relative_intensity": null, "raman_active": true, "kinetic_energy": "La 43%, Ag 25%, O 23%"}, {"frequency_cm-1": 86, "symmetry": "Bg", "relative_intensity": null, "raman_active": true, "kinetic_energy": "Ag 40%, O 34%, La 17%"}, {"frequency_cm-1": 86, "symmetry": "Au (∥ b)", "relative_intensity": 0, "raman_active": false, "kinetic_energy": "O 69%"}, {"frequency_cm-1": 89, "symmetry": "Bu (⊥ b)", "relative_intensity": 0, "raman_active": false, "kinetic_energy": "O 38%, Ag 32%, La 20%"}, {"frequency_cm-1": 94, "symmetry": "Au (∥ b)", "relative_intensity": 0, "raman_active": false, "kinetic_energy": "O 55%, P 30%"}, {"frequency_cm-1": 94, "symmetry": "Ag", "relative_intensity": null, "raman_active": true, "kinetic_energy": "O 58%, P 22%"}, {"frequency_cm-1": 96, "symmetry": "Bu (⊥ b)", "relative_intensity": 0, "raman_active": false, "kinetic_energy": "O 70%, Ag 18%"}, {"frequency_cm-1": 97, "symmetry": "Bu (⊥ b)", "relative_intensity": 0, "raman_active": false, "kinetic_energy": "La 70%"}, {"frequency_cm-1": 98, "symmetry": "Bg", "relative_intensity": null, "raman_active": true, "kinetic_energy": "O 73%"}, {"frequency_cm-1": 101, "symmetry": "Bu (⊥ b)", "relative_intensity": 0, "raman_active": false, "kinetic_energy": "O 62%, Ag 23%"}, {"frequency_cm-1": 104, "symmetry": "Ag", "relative_intensity": null, "raman_active": true, "kinetic_energy": "O 63%, P 21%"}, {"frequency_cm-1": 105, "symmetry": "Au (∥ b)", "relative_intensity": 0, "raman_active": false, "kinetic_energy": "O 57%, P 16%, La 15%"}, {"frequency_cm-1": 106, "symmetry": "Bg", "relative_intensity": null, "raman_active": true, "kinetic_energy": "La 47%, O 33%, P 18%"}, {"frequency_cm-1": 111, "symmetry": "Bg", "relative_intensity": null, "raman_active": true, "kinetic_energy": "La 57%, O 32%"}, {"frequency_cm-1": 113, "symmetry": "Ag", "relative_intensity": null, "raman_active": true, "kinetic_energy": "O 77%, P 15%"}, {"frequency_cm-1": 114, "symmetry": "Au (∥ b)", "relative_intensity": 0, "raman_active": false, "kinetic_energy": "O 70%, La 17%"}, {"frequency_cm-1": 115, "symmetry": "Bg", "relative_intensity": null, "raman_active": true, "kinetic_energy": "O 51%, La 22%, P 19%"}, {"frequency_cm-1": 122, "symmetry": "Au (∥ b)", "relative_intensity": 0, "raman_active": false, "kinetic_energy": "O 61%, La 24%"}, {"frequency_cm-1": 126, "symmetry": "Bu (⊥ b)", "relative_intensity": 0, "raman_active": false, "kinetic_energy": "O 61%, P 18%"}, {"frequency_cm-1": 126, "symmetry": "Ag", "relative_intensity": null, "raman_active": true, "kinetic_energy": "O 58%, P 19%"}, {"frequency_cm-1": 132, "symmetry": "Au (∥ b)", "relative_intensity": 0, "raman_active": false, "kinetic_energy": "La 52%, O 26%"}, {"frequency_cm-1": 134, "symmetry": "Bg", "relative_intensity": null, "raman_active": true, "kinetic_energy": "O 70%, P 18%"}, {"frequency_cm-1": 134, "symmetry": "Bu (⊥ b)", "relative_intensity": 3, "raman_active": false, "kinetic_energy": "O 44%, La 34%, P 21%"}, {"frequency_cm-1": 135, "symmetry": "Ag", "relative_intensity": null, "raman_active": true, "kinetic_energy": "O 51%, P 20%, Ag 15%"}, {"frequency_cm-1": 139, "symmetry": "Au (∥ b)", "relative_intensity": 0, "raman_active": false, "kinetic_energy": "O 63%, P 19%, La 18%"}, {"frequency_cm-1": 149, "symmetry": "Bg", "relative_intensity": null, "raman_active": true, "kinetic_energy": "O 53%, La 32%"}, {"frequency_cm-1": 152, "symmetry": "Bu (⊥ b)", "relative_intensity": 2, "raman_active": false, "kinetic_energy": "O 73%, P 19%"}, {"frequency_cm-1": 155, "symmetry": "Au (∥ b)", "relative_intensity": 0, "raman_active": false, "kinetic_energy": "O 67%, P 29%"}, {"frequency_cm-1": 156, "symmetry": "Bg", "relative_intensity": null, "raman_active": true, "kinetic_energy": "O 64%, P 19%"}, {"frequency_cm-1": 156, "symmetry": "Ag", "relative_intensity": null, "raman_active": true, "kinetic_energy": "O 51%, La 28%, P 19%"}, {"frequency_cm-1": 158, "symmetry": "Bu (⊥ b)", "relative_intensity": 4, "raman_active": false, "kinetic_energy": "O 65%, P 18%, La 15%"}, {"frequency_cm-1": 159, "symmetry": "Bu (⊥ b)", "relative_intensity": 3, "raman_active": false, "kinetic_energy": "O 56%, La 26%, P 17%"}, {"frequency_cm-1": 163, "symmetry": "Ag", "relative_intensity": null, "raman_active": true, "kinetic_energy": "O 79%"}, {"frequency_cm-1": 164, "symmetry": "Bg", "relative_intensity": null, "raman_active": true, "kinetic_energy": "O 64%, P 26%"}, {"frequency_cm-1": 165, "symmetry": "Au (∥ b)", "relative_intensity": 0, "raman_active": false, "kinetic_energy": "O 80%"}, {"frequency_cm-1": 166, "symmetry": "Ag", "relative_intensity": null, "raman_active": true, "kinetic_energy": "La 46%, O 44%"}, {"frequency_cm-1": 169, "symmetry": "Bu (⊥ b)", "relative_intensity": 5, "raman_active": false, "kinetic_energy": "O 59%, La 22%, P 19%"}, {"frequency_cm-1": 169, "symmetry": "Au (∥ b)", "relative_intensity": 8, "raman_active": false, "kinetic_energy": "O 49%, La 36%"}, {"frequency_cm-1": 172, "symmetry": "Au (∥ b)", "relative_intensity": 3, "raman_active": false, "kinetic_energy": "O 68%, P 19%"}, {"frequency_cm-1": 178, "symmetry": "Ag", "relative_intensity": null, "raman_active": true, "kinetic_energy": "O 63%, La 18%, P 17%"}, {"frequency_cm-1": 181, "symmetry": "Bg", "relative_intensity": null, "raman_active": true, "kinetic_energy": "O 54%, La 27%, P 16%"}, {"frequency_cm-1": 185, "symmetry": "Bu (⊥ b)", "relative_intensity": 2, "raman_active": false, "kinetic_energy": "O 71%, P 19%"}, {"frequency_cm-1": 187, "symmetry": "Bu (⊥ b)", "relative_intensity": 6, "raman_active": false, "kinetic_energy": "O 60%, P 22%, La 18%"}, {"frequency_cm-1": 187, "symmetry": "Ag", "relative_intensity": null, "raman_active": true, "kinetic_energy": "O 78%"}, {"frequency_cm-1": 190, "symmetry": "Bg", "relative_intensity": null, "raman_active": true, "kinetic_energy": "O 66%, P 23%"}, {"frequency_cm-1": 191, "symmetry": "Bg", "relative_intensity": null, "raman_active": true, "kinetic_energy": "O 61%, La 23%"}, {"frequency_cm-1": 191, "symmetry": "Au (∥ b)", "relative_intensity": 0, "raman_active": false, "kinetic_energy": "O 52%, La 35%"}, {"frequency_cm-1": 200, "symmetry": "Ag", "relative_intensity": null, "raman_active": true, "kinetic_energy": "O 82%"}, {"frequency_cm-1": 207, "symmetry": "Bg", "relative_intensity": null, "raman_active": true, "kinetic_energy": "O 88%"}, {"frequency_cm-1": 213, "symmetry": "Bu (⊥ b)", "relative_intensity": 0, "raman_active": false, "kinetic_energy": "O 85%"}, {"frequency_cm-1": 216, "symmetry": "Au (∥ b)", "relative_intensity": 0, "raman_active": false, "kinetic_energy": "O 89%"}, {"frequency_cm-1": 218, "symmetry": "Bu (⊥ b)", "relative_intensity": 0, "raman_active": false, "kinetic_energy": "O 84%"}, {"frequency_cm-1": 222, "symmetry": "Au (∥ b)", "relative_intensity": 0, "raman_active": false, "kinetic_energy": "O 76%"}, {"frequency_cm-1": 224, "symmetry": "Bg", "relative_intensity": null, "raman_active": true, "kinetic_energy": "O 84%"}, {"frequency_cm-1": 228, "symmetry": "Ag", "relative_intensity": null, "raman_active": true, "kinetic_energy": "O 88%"}, {"frequency_cm-1": 231, "symmetry": "Ag", "relative_intensity": null, "raman_active": true, "kinetic_energy": "O 79%, P 18%"}, {"frequency_cm-1": 233, "symmetry": "Au (∥ b)", "relative_intensity": 0, "raman_active": false, "kinetic_energy": "O 78%"}, {"frequency_cm-1": 238, "symmetry": "Bu (⊥ b)", "relative_intensity": 2, "raman_active": false, "kinetic_energy": "O 80%, P 18%"}, {"frequency_cm-1": 240, "symmetry": "Bg", "relative_intensity": null, "raman_active": true, "kinetic_energy": "O 81%, P 15%"}, {"frequency_cm-1": 276, "symmetry": "Ag", "relative_intensity": null, "raman_active": true, "kinetic_energy": "O 96%"}, {"frequency_cm-1": 281, "symmetry": "Au (∥ b)", "relative_intensity": 0, "raman_active": false, "kinetic_energy": "O 92%"}, {"frequency_cm-1": 286, "symmetry": "Bu (⊥ b)", "relative_intensity": 1, "raman_active": false, "kinetic_energy": "O 97%"}, {"frequency_cm-1": 288, "symmetry": "Bg", "relative_intensity": null, "raman_active": true, "kinetic_energy": "O 96%"}, {"frequency_cm-1": 295, "symmetry": "Bu (⊥ b)", "relative_intensity": 1, "raman_active": false, "kinetic_energy": "O 88%"}, {"frequency_cm-1": 299, "symmetry": "Ag", "relative_intensity": null, "raman_active": true, "kinetic_energy": "O 94%"}, {"frequency_cm-1": 300, "symmetry": "Bg", "relative_intensity": null, "raman_active": true, "kinetic_energy": "O 93%"}, {"frequency_cm-1": 302, "symmetry": "Bg", "relative_intensity": null, "raman_active": true, "kinetic_energy": "O 88%"}, {"frequency_cm-1": 305, "symmetry": "Ag", "relative_intensity": null, "raman_active": true, "kinetic_energy": "O 96%"}, {"frequency_cm-1": 307, "symmetry": "Bu (⊥ b)", "relative_intensity": 0, "raman_active": false, "kinetic_energy": "O 94%"}, {"frequency_cm-1": 307, "symmetry": "Au (∥ b)", "relative_intensity": 0, "raman_active": false, "kinetic_energy": "O 92%"}, {"frequency_cm-1": 308, "symmetry": "Au (∥ b)", "relative_intensity": 0, "raman_active": false, "kinetic_energy": "O 93%"}, {"frequency_cm-1": 311, "symmetry": "Ag", "relative_intensity": null, "raman_active": true, "kinetic_energy": "O 89%"}, {"frequency_cm-1": 312, "symmetry": "Bg", "relative_intensity": null, "raman_active": true, "kinetic_energy": "O 97%"}, {"frequency_cm-1": 317, "symmetry": "Bu (⊥ b)", "relative_intensity": 0, "raman_active": false, "kinetic_energy": "O 95%"}, {"frequency_cm-1": 320, "symmetry": "Au (∥ b)", "relative_intensity": 0, "raman_active": false, "kinetic_energy": "O 88%"}, {"frequency_cm-1": 330, "symmetry": "Bu (⊥ b)", "relative_intensity": 0, "raman_active": false, "kinetic_energy": "O 92%"}, {"frequency_cm-1": 339, "symmetry": "Au (∥ b)", "relative_intensity": 0, "raman_active": false, "kinetic_energy": "O 87%"}, {"frequency_cm-1": 343, "symmetry": "Ag", "relative_intensity": null, "raman_active": true, "kinetic_energy": "O 87%"}, {"frequency_cm-1": 348, "symmetry": "Bg", "relative_intensity": null, "raman_active": true, "kinetic_energy": "O 87%"}, {"frequency_cm-1": 350, "symmetry": "Bg", "relative_intensity": null, "raman_active": true, "kinetic_energy": "O 83%, P 16%"}, {"frequency_cm-1": 352, "symmetry": "Bu (⊥ b)", "relative_intensity": 1, "raman_active": false, "kinetic_energy": "O 85%"}, {"frequency_cm-1": 359, "symmetry": "Ag", "relative_intensity": null, "raman_active": true, "kinetic_energy": "O 89%"}, {"frequency_cm-1": 362, "symmetry": "Au (∥ b)", "relative_intensity": 0, "raman_active": false, "kinetic_energy": "O 89%"}, {"frequency_cm-1": 363, "symmetry": "Bu (⊥ b)", "relative_intensity": 2, "raman_active": false, "kinetic_energy": "O 82%, P 18%"}, {"frequency_cm-1": 367, "symmetry": "Bg", "relative_intensity": null, "raman_active": true, "kinetic_energy": "O 80%, P 19%"}, {"frequency_cm-1": 369, "symmetry": "Au (∥ b)", "relative_intensity": 0, "raman_active": false, "kinetic_energy": "O 85%, P 15%"}, {"frequency_cm-1": 376, "symmetry": "Ag", "relative_intensity": null, "raman_active": true, "kinetic_energy": "O 83%, P 17%"}, {"frequency_cm-1": 382, "symmetry": "Bg", "relative_intensity": null, "raman_active": true, "kinetic_energy": "O 90%"}, {"frequency_cm-1": 382, "symmetry": "Bu (⊥ b)", "relative_intensity": 5, "raman_active": false, "kinetic_energy": "O 91%"}, {"frequency_cm-1": 391, "symmetry": "Au (∥ b)", "relative_intensity": 0, "raman_active": false, "kinetic_energy": "O 89%"}, {"frequency_cm-1": 393, "symmetry": "Ag", "relative_intensity": null, "raman_active": true, "kinetic_energy": "O 94%"}, {"frequency_cm-1": 404, "symmetry": "Bu (⊥ b)", "relative_intensity": 1, "raman_active": false, "kinetic_energy": "O 69%, P 31%"}, {"frequency_cm-1": 411, "symmetry": "Au (∥ b)", "relative_intensity": 0, "raman_active": false, "kinetic_energy": "O 71%, P 28%"}, {"frequency_cm-1": 411, "symmetry": "Bg", "relative_intensity": null, "raman_active": true, "kinetic_energy": "O 77%, P 23%"}, {"frequency_cm-1": 413, "symmetry": "Ag", "relative_intensity": null, "raman_active": true, "kinetic_energy": "O 81%, P 18%"}, {"frequency_cm-1": 415, "symmetry": "Bu (⊥ b)", "relative_intensity": 0, "raman_active": false, "kinetic_energy": "O 85%"}, {"frequency_cm-1": 416, "symmetry": "Bg", "relative_intensity": null, "raman_active": true, "kinetic_energy": "O 75%, P 24%"}, {"frequency_cm-1": 416, "symmetry": "Ag", "relative_intensity": null, "raman_active": true, "kinetic_energy": "O 73%, P 25%"}, {"frequency_cm-1": 422, "symmetry": "Au (∥ b)", "relative_intensity": 1, "raman_active": false, "kinetic_energy": "O 76%, P 24%"}, {"frequency_cm-1": 433, "symmetry": "Ag", "relative_intensity": null, "raman_active": true, "kinetic_energy": "O 80%, P 19%"}, {"frequency_cm-1": 433, "symmetry": "Au (∥ b)", "relative_intensity": 8, "raman_active": false, "kinetic_energy": "O 86%"}, {"frequency_cm-1": 444, "symmetry": "Bu (⊥ b)", "relative_intensity": 0, "raman_active": false, "kinetic_energy": "O 92%"}, {"frequency_cm-1": 446, "symmetry": "Bg", "relative_intensity": null, "raman_active": true, "kinetic_energy": "O 93%"}, {"frequency_cm-1": 454, "symmetry": "Ag", "relative_intensity": null, "raman_active": true, "kinetic_energy": "O 59%, P 41%"}, {"frequency_cm-1": 458, "symmetry": "Bu (⊥ b)", "relative_intensity": 27, "raman_active": false, "kinetic_energy": "O 62%, P 38%"}, {"frequency_cm-1": 459, "symmetry": "Au (∥ b)", "relative_intensity": 0, "raman_active": false, "kinetic_energy": "O 63%, P 37%"}, {"frequency_cm-1": 460, "symmetry": "Bg", "relative_intensity": null, "raman_active": true, "kinetic_energy": "O 62%, P 38%"}, {"frequency_cm-1": 485, "symmetry": "Ag", "relative_intensity": null, "raman_active": true, "kinetic_energy": "O 62%, P 38%"}, {"frequency_cm-1": 485, "symmetry": "Au (∥ b)", "relative_intensity": 18, "raman_active": false, "kinetic_energy": "O 63%, P 36%"}, {"frequency_cm-1": 489, "symmetry": "Bu (⊥ b)", "relative_intensity": 3, "raman_active": false, "kinetic_energy": "O 67%, P 33%"}, {"frequency_cm-1": 492, "symmetry": "Bg", "relative_intensity": null, "raman_active": true, "kinetic_energy": "O 61%, P 39%"}, {"frequency_cm-1": 494, "symmetry": "Ag", "relative_intensity": null, "raman_active": true, "kinetic_energy": "O 77%, P 23%"}, {"frequency_cm-1": 496, "symmetry": "Au (∥ b)", "relative_intensity": 8, "raman_active": false, "kinetic_energy": "O 76%, P 24%"}, {"frequency_cm-1": 502, "symmetry": "Ag", "relative_intensity": null, "raman_active": true, "kinetic_energy": "O 62%, P 38%"}, {"frequency_cm-1": 502, "symmetry": "Bg", "relative_intensity": null, "raman_active": true, "kinetic_energy": "O 78%, P 22%"}, {"frequency_cm-1": 502, "symmetry": "Bu (⊥ b)", "relative_intensity": 17, "raman_active": false, "kinetic_energy": "O 71%, P 28%"}, {"frequency_cm-1": 504, "symmetry": "Au (∥ b)", "relative_intensity": 14, "raman_active": false, "kinetic_energy": "O 63%, P 37%"}, {"frequency_cm-1": 518, "symmetry": "Ag", "relative_intensity": null, "raman_active": true, "kinetic_energy": "O 83%, P 17%"}, {"frequency_cm-1": 519, "symmetry": "Au (∥ b)", "relative_intensity": 0, "raman_active": false, "kinetic_energy": "O 82%, P 18%"}, {"frequency_cm-1": 519, "symmetry": "Bu (⊥ b)", "relative_intensity": 8, "raman_active": false, "kinetic_energy": "O 80%, P 20%"}, {"frequency_cm-1": 521, "symmetry": "Bg", "relative_intensity": null, "raman_active": true, "kinetic_energy": "O 79%, P 20%"}, {"frequency_cm-1": 534, "symmetry": "Bg", "relative_intensity": null, "raman_active": true, "kinetic_energy": "O 70%, P 29%"}, {"frequency_cm-1": 542, "symmetry": "Bu (⊥ b)", "relative_intensity": 0, "raman_active": false, "kinetic_energy": "O 80%, P 20%"}, {"frequency_cm-1": 544, "symmetry": "Au (∥ b)", "relative_intensity": 0, "raman_active": false, "kinetic_energy": "O 77%, P 22%"}, {"frequency_cm-1": 544, "symmetry": "Ag", "relative_intensity": null, "raman_active": true, "kinetic_energy": "O 77%, P 23%"}, {"frequency_cm-1": 547, "symmetry": "Bg", "relative_intensity": null, "raman_active": true, "kinetic_energy": "O 75%, P 24%"}, {"frequency_cm-1": 559, "symmetry": "Bu (⊥ b)", "relative_intensity": 3, "raman_active": false, "kinetic_energy": "O 73%, P 27%"}, {"frequency_cm-1": 561, "symmetry": "Au (∥ b)", "relative_intensity": 0, "raman_active": false, "kinetic_energy": "O 73%, P 27%"}, {"frequency_cm-1": 561, "symmetry": "Bg", "relative_intensity": null, "raman_active": true, "kinetic_energy": "O 72%, P 28%"}, {"frequency_cm-1": 564, "symmetry": "Ag", "relative_intensity": null, "raman_active": true, "kinetic_energy": "O 73%, P 27%"}, {"frequency_cm-1": 565, "symmetry": "Bu (⊥ b)", "relative_intensity": 5, "raman_active": false, "kinetic_energy": "O 71%, P 28%"}, {"frequency_cm-1": 596, "symmetry": "Bu (⊥ b)", "relative_intensity": 0, "raman_active": false, "kinetic_energy": "O 72%, P 28%"}, {"frequency_cm-1": 596, "symmetry": "Bg", "relative_intensity": null, "raman_active": true, "kinetic_energy": "O 73%, P 27%"}, {"frequency_cm-1": 596, "symmetry": "Au (∥ b)", "relative_intensity": 0, "raman_active": false, "kinetic_energy": "O 74%, P 26%"}, {"frequency_cm-1": 600, "symmetry": "Ag", "relative_intensity": null, "raman_active": true, "kinetic_energy": "O 74%, P 26%"}, {"frequency_cm-1": 674, "symmetry": "Bu (⊥ b)", "relative_intensity": 3, "raman_active": false, "kinetic_energy": "O 63%, P 37%"}, {"frequency_cm-1": 680, "symmetry": "Bg", "relative_intensity": null, "raman_active": true, "kinetic_energy": "O 62%, P 38%"}, {"frequency_cm-1": 683, "symmetry": "Ag", "relative_intensity": null, "raman_active": true, "kinetic_energy": "O 61%, P 39%"}, {"frequency_cm-1": 683, "symmetry": "Au (∥ b)", "relative_intensity": 0, "raman_active": false, "kinetic_energy": "O 62%, P 37%"}, {"frequency_cm-1": 710, "symmetry": "Bg", "relative_intensity": null, "raman_active": true, "kinetic_energy": "P 54%, O 46%"}, {"frequency_cm-1": 712, "symmetry": "Ag", "relative_intensity": null, "raman_active": true, "kinetic_energy": "P 53%, O 47%"}, {"frequency_cm-1": 718, "symmetry": "Bu (⊥ b)", "relative_intensity": 2, "raman_active": false, "kinetic_energy": "P 54%, O 46%"}, {"frequency_cm-1": 720, "symmetry": "Au (∥ b)", "relative_intensity": 0, "raman_active": false, "kinetic_energy": "P 53%, O 47%"}, {"frequency_cm-1": 739, "symmetry": "Au (∥ b)", "relative_intensity": 1, "raman_active": false, "kinetic_energy": "O 51%, P 49%"}, {"frequency_cm-1": 742, "symmetry": "Bu (⊥ b)", "relative_intensity": 5, "raman_active": false, "kinetic_energy": "O 50%, P 50%"}, {"frequency_cm-1": 743, "symmetry": "Ag", "relative_intensity": null, "raman_active": true, "kinetic_energy": "O 50%, P 50%"}, {"frequency_cm-1": 747, "symmetry": "Bg", "relative_intensity": null, "raman_active": true, "kinetic_energy": "O 51%, P 49%"}, {"frequency_cm-1": 786, "symmetry": "Bu (⊥ b)", "relative_intensity": 6, "raman_active": false, "kinetic_energy": "P 73%, O 27%", "motion": "stretches P–O"}, {"frequency_cm-1": 791, "symmetry": "Au (∥ b)", "relative_intensity": 0, "raman_active": false, "kinetic_energy": "P 74%, O 26%", "motion": "stretches P–O"}, {"frequency_cm-1": 796, "symmetry": "Bg", "relative_intensity": null, "raman_active": true, "kinetic_energy": "P 70%, O 30%", "motion": "stretches P–O"}, {"frequency_cm-1": 797, "symmetry": "Ag", "relative_intensity": null, "raman_active": true, "kinetic_energy": "P 72%, O 28%", "motion": "stretches P–O"}, {"frequency_cm-1": 901, "symmetry": "Ag", "relative_intensity": null, "raman_active": true, "kinetic_energy": "O 86%", "motion": "stretches P–O"}, {"frequency_cm-1": 901, "symmetry": "Au (∥ b)", "relative_intensity": 2, "raman_active": false, "kinetic_energy": "O 86%", "motion": "stretches P–O"}, {"frequency_cm-1": 901, "symmetry": "Bg", "relative_intensity": null, "raman_active": true, "kinetic_energy": "O 86%", "motion": "stretches P–O"}, {"frequency_cm-1": 902, "symmetry": "Bu (⊥ b)", "relative_intensity": 73, "raman_active": false, "kinetic_energy": "O 86%", "motion": "stretches P–O"}, {"frequency_cm-1": 996, "symmetry": "Ag", "relative_intensity": null, "raman_active": true, "kinetic_energy": "O 78%, P 22%", "motion": "stretches P–O"}, {"frequency_cm-1": 999, "symmetry": "Bg", "relative_intensity": null, "raman_active": true, "kinetic_energy": "O 79%, P 21%", "motion": "stretches P–O"}, {"frequency_cm-1": 1001, "symmetry": "Bu (⊥ b)", "relative_intensity": 6, "raman_active": false, "kinetic_energy": "O 79%, P 21%", "motion": "stretches P–O"}, {"frequency_cm-1": 1003, "symmetry": "Ag", "relative_intensity": null, "raman_active": true, "kinetic_energy": "O 80%, P 20%", "motion": "stretches P–O"}, {"frequency_cm-1": 1007, "symmetry": "Au (∥ b)", "relative_intensity": 100, "raman_active": false, "kinetic_energy": "O 79%, P 21%", "motion": "stretches P–O"}, {"frequency_cm-1": 1010, "symmetry": "Au (∥ b)", "relative_intensity": 31, "raman_active": false, "kinetic_energy": "O 79%, P 21%", "motion": "stretches P–O"}, {"frequency_cm-1": 1020, "symmetry": "Bg", "relative_intensity": null, "raman_active": true, "kinetic_energy": "O 77%, P 23%", "motion": "stretches P–O"}, {"frequency_cm-1": 1048, "symmetry": "Bu (⊥ b)", "relative_intensity": 38, "raman_active": false, "kinetic_energy": "O 71%, P 29%", "motion": "stretches P–O"}, {"frequency_cm-1": 1052, "symmetry": "Au (∥ b)", "relative_intensity": 0, "raman_active": false, "kinetic_energy": "O 77%, P 23%", "motion": "stretches P–O"}, {"frequency_cm-1": 1053, "symmetry": "Ag", "relative_intensity": null, "raman_active": true, "kinetic_energy": "O 77%, P 23%", "motion": "stretches P–O"}, {"frequency_cm-1": 1057, "symmetry": "Bu (⊥ b)", "relative_intensity": 4, "raman_active": false, "kinetic_energy": "O 95%", "motion": "stretches P–O"}, {"frequency_cm-1": 1057, "symmetry": "Bg", "relative_intensity": null, "raman_active": true, "kinetic_energy": "O 82%, P 18%", "motion": "stretches P–O"}, {"frequency_cm-1": 1070, "symmetry": "Ag", "relative_intensity": null, "raman_active": true, "kinetic_energy": "O 91%", "motion": "stretches P–O"}, {"frequency_cm-1": 1071, "symmetry": "Au (∥ b)", "relative_intensity": 23, "raman_active": false, "kinetic_energy": "O 89%", "motion": "stretches P–O"}, {"frequency_cm-1": 1077, "symmetry": "Bg", "relative_intensity": null, "raman_active": true, "kinetic_energy": "O 83%, P 17%", "motion": "stretches P–O"}, {"frequency_cm-1": 1102, "symmetry": "Bu (⊥ b)", "relative_intensity": 2, "raman_active": false, "kinetic_energy": "O 85%, P 15%", "motion": "stretches P–O"}, {"frequency_cm-1": 1103, "symmetry": "Au (∥ b)", "relative_intensity": 6, "raman_active": false, "kinetic_energy": "O 79%, P 21%", "motion": "stretches P–O"}, {"frequency_cm-1": 1104, "symmetry": "Ag", "relative_intensity": null, "raman_active": true, "kinetic_energy": "O 78%, P 22%", "motion": "stretches P–O"}, {"frequency_cm-1": 1107, "symmetry": "Bg", "relative_intensity": null, "raman_active": true, "kinetic_energy": "O 78%, P 22%", "motion": "stretches P–O"}, {"frequency_cm-1": 1111, "symmetry": "Bu (⊥ b)", "relative_intensity": 0, "raman_active": false, "kinetic_energy": "O 79%, P 21%", "motion": "stretches P–O"}, {"frequency_cm-1": 1111, "symmetry": "Ag", "relative_intensity": null, "raman_active": true, "kinetic_energy": "O 78%, P 22%", "motion": "stretches P–O"}, {"frequency_cm-1": 1111, "symmetry": "Bg", "relative_intensity": null, "raman_active": true, "kinetic_energy": "O 79%, P 21%", "motion": "stretches P–O"}, {"frequency_cm-1": 1116, "symmetry": "Au (∥ b)", "relative_intensity": 4, "raman_active": false, "kinetic_energy": "O 78%, P 22%", "motion": "stretches P–O"}, {"frequency_cm-1": 1144, "symmetry": "Bu (⊥ b)", "relative_intensity": 4, "raman_active": false, "kinetic_energy": "O 69%, P 31%", "motion": "stretches P–O"}, {"frequency_cm-1": 1148, "symmetry": "Au (∥ b)", "relative_intensity": 2, "raman_active": false, "kinetic_energy": "O 70%, P 30%", "motion": "stretches P–O"}, {"frequency_cm-1": 1166, "symmetry": "Bg", "relative_intensity": null, "raman_active": true, "kinetic_energy": "O 68%, P 32%", "motion": "stretches P–O"}, {"frequency_cm-1": 1168, "symmetry": "Ag", "relative_intensity": null, "raman_active": true, "kinetic_energy": "O 69%, P 31%", "motion": "stretches P–O"}, {"frequency_cm-1": 1171, "symmetry": "Bu (⊥ b)", "relative_intensity": 2, "raman_active": false, "kinetic_energy": "O 65%, P 35%", "motion": "stretches P–O"}, {"frequency_cm-1": 1192, "symmetry": "Ag", "relative_intensity": null, "raman_active": true, "kinetic_energy": "O 55%, P 45%", "motion": "stretches P–O"}, {"frequency_cm-1": 1194, "symmetry": "Bg", "relative_intensity": null, "raman_active": true, "kinetic_energy": "O 55%, P 45%", "motion": "stretches P–O"}, {"frequency_cm-1": 1195, "symmetry": "Bu (⊥ b)", "relative_intensity": 21, "raman_active": false, "kinetic_energy": "O 56%, P 44%", "motion": "stretches P–O"}, {"frequency_cm-1": 1195, "symmetry": "Au (∥ b)", "relative_intensity": 0, "raman_active": false, "kinetic_energy": "O 56%, P 44%", "motion": "stretches P–O"}, {"frequency_cm-1": 1211, "symmetry": "Bg", "relative_intensity": null, "raman_active": true, "kinetic_energy": "O 55%, P 45%", "motion": "stretches P–O"}, {"frequency_cm-1": 1212, "symmetry": "Bu (⊥ b)", "relative_intensity": 28, "raman_active": false, "kinetic_energy": "O 55%, P 45%", "motion": "stretches P–O"}, {"frequency_cm-1": 1213, "symmetry": "Au (∥ b)", "relative_intensity": 0, "raman_active": false, "kinetic_energy": "O 55%, P 45%", "motion": "stretches P–O"}, {"frequency_cm-1": 1216, "symmetry": "Bg", "relative_intensity": null, "raman_active": true, "kinetic_energy": "O 56%, P 44%", "motion": "stretches P–O"}, {"frequency_cm-1": 1219, "symmetry": "Ag", "relative_intensity": null, "raman_active": true, "kinetic_energy": "O 55%, P 45%", "motion": "stretches P–O"}, {"frequency_cm-1": 1222, "symmetry": "Au (∥ b)", "relative_intensity": 0, "raman_active": false, "kinetic_energy": "O 54%, P 46%", "motion": "stretches P–O"}, {"frequency_cm-1": 1222, "symmetry": "Ag", "relative_intensity": null, "raman_active": true, "kinetic_energy": "O 55%, P 45%", "motion": "stretches P–O"}, {"frequency_cm-1": 1231, "symmetry": "Bu (⊥ b)", "relative_intensity": 96, "raman_active": false, "kinetic_energy": "O 54%, P 46%", "motion": "stretches P–O"}, {"frequency_cm-1": 1234, "symmetry": "Bu (⊥ b)", "relative_intensity": 11, "raman_active": false, "kinetic_energy": "O 55%, P 45%", "motion": "stretches P–O"}, {"frequency_cm-1": 1236, "symmetry": "Ag", "relative_intensity": null, "raman_active": true, "kinetic_energy": "O 54%, P 46%", "motion": "stretches P–O"}, {"frequency_cm-1": 1297, "symmetry": "Au (∥ b)", "relative_intensity": 7, "raman_active": false, "kinetic_energy": "O 56%, P 44%", "motion": "stretches P–O"}, {"frequency_cm-1": 1324, "symmetry": "Bg", "relative_intensity": null, "raman_active": true, "kinetic_energy": "O 55%, P 45%", "motion": "stretches P–O"}]}, "ground_state": {"method": "r²SCAN", "program": "dft", "energy_above_hull_meV_per_atom": 0, "magnetic_order": "none"}, "notes_on_the_results": {"notes": ["The second strongest line, at 1231 cm⁻¹, is 96% as strong as the strongest, so a small error could make them change places.", "The Born charges, as means over directions and each element's atoms, are 1.35 for Ag, 4.31 for La, 3.74 for P and −1.72 for O. A line's dipole needn't follow from the mean Born charges, since their principal values run from −3.73 to −0.86 for O."]}, "run_times": {"this_property": ["r²SCAN DFPT Γ-point phonons, permittivity and Born charges with their ground state (72 atoms, 12 k-points, further k-points of its own for the field's response): 11 min on 16 vCPUs (Intel Xeon)."]}}